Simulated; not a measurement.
{"formula": "Cu2ZnSiTe4", "space_group": "I-42m", "property": "point defect", "of": {"defect": "P on Si's site"}, "method": {"name": "r²SCAN+rVV10 supercell at one k-point, searched from several starting structures in PBEsol, corrected for its size, and set against HSE06's band edges, with the energies of the states that are stable or nearly so from a larger supercell of 128 atoms", "program": "VASP 6.6.1, with our DFT code for the band edges and the permittivity, and pydefect 0.10.1 for the correction", "known_error": "Twenty donors' levels were 0.15 eV from measured ones on average, but the seven deeper than 0.1 eV were 0.4 off and the worst 1.4; formation energies were 0.5 eV off for Schottky and Frenkel pairs, nearly all in halides, and a like calculation of neutral oxygen vacancies was 0.8 eV off; those tests had no larger supercell."}, "notes": ["Charges from +1 to −1 were calculated, in a supercell of 48 atoms whose images lie 11.1 Å apart. There, at one mean-value k-point, away from Γ, VASP relaxed eight defect structures with PBEsol, and then, with r²SCAN+rVV10, the best at each charge that the defect held. A relaxation stops, often at its first step in the second functional, once it is predicted to gain under 4 meV more in the first or 8 meV in the second, and that gain is counted. One that runs out of steps may have up to 50 meV left. The size correction (after Kumagai and Oba) uses a static permittivity of 12.6 to 12.7 by axis.", "The remaining notes are on the crystal's structure and ground state.", "r²SCAN+rVV10 puts Cu's and Ag's filled d levels too high, so such a compound's gap is typically 0.6 to 1.1 eV too narrow, and can close.", "With spin–orbit coupling a gap in r²SCAN+rVV10 is usually too narrow, so it needn't be nearer the real one than the gap without."], "caution": "Some of these results are doubtful; see the notes after them.", "values": {"host_band_gap_eV": 1.03, "stable_charges": [1, 0, -1], "transition_levels": [{"charges": "+1/0", "above_valence_band_eV": 0.4, "below_conduction_band_eV": 0.63}, {"charges": "0/-1", "above_valence_band_eV": 0.8, "below_conduction_band_eV": 0.23}], "formation_energy_with_fermi_level_at_valence_band_top_eV": {"+1": 1.38, "0": 1.77, "-1": 2.58}, "formation_energy_with_fermi_level_in_mid_gap_eV": 1.77, "growth_for_these_energies": {"favours_the_defect": "most", "chemical_potentials_from_elements_at_0_K_eV": {"P": -0.49, "Si": -0.02}, "in_equilibrium_with": ["the phases into which the crystal would decompose, in its place", "solid Si₂Te₃ from our own calculations", "solid ZnTe from the Materials Project", "solid Cu₃SiTe₄ from Alexandria", "solid CuSi₂P₃ from Alexandria"]}, "unpaired_electrons": {"+1": 0, "0": 1, "-1": 0}, "capture_of_a_carrier": {"charge_before": 1, "captures": "electron", "zero_phonon_line_eV": 0.63, "relaxation_energy_eV": 0.12, "mean_phonon_energy_meV": 17, "huang_rhys_factor": 7.0, "classical_barrier_to_nonradiative_capture_eV": 0.54, "emission_peak_if_radiative_eV": 0.51, "emission_width_at_300_K_eV": 0.19}}, "structure": {"cell": {"a": 5.947, "c": 11.842}, "sites": [["Cu", "4d", 0, 0.5, 0.25], ["Zn", "2a", 0, 0, 0], ["Si", "2b", 0, 0, 0.5], ["Te", "8i", 0.2422, 0.2422, 0.3703]], "relaxed_in": "r²SCAN+rVV10", "starting_structure": "a calculated one from the Materials Project"}, "ground_state": {"method": "r²SCAN+rVV10", "program": "our DFT code", "energy_above_hull_meV_per_atom": 11, "magnetic_order": "none"}, "notes_on_the_results": {"notes": ["Aligned by the mean electrostatic potential, HSE06's valence-band top lies 0.42 eV below r²SCAN+rVV10's, and its conduction-band bottom 0.11 eV above r²SCAN+rVV10's, whose gap is 0.50 eV with the supercell's settings. These values leave out spin–orbit coupling, which narrows the ground state's gap by 0.17 eV. Unless it is said below, a deep level stays put while those edges move, so its depth changes by that edge's shift.", "With r²SCAN+rVV10, VASP also relaxed the states that are stable or nearly so in a larger supercell, of 128 atoms whose images lie 16.8 Å apart, and corrected them likewise. That changed their energies by 0.00 eV at +1, −0.02 eV at 0 and −0.03 eV at −1. The results include those changes, while the structures, the relaxation that follows a capture and any other state's energy are the first cell's. Counting from the valence-band top, the first cell alone gave (+1/0) at 0.42 eV; (0/−1) at 0.81 eV.", "At a charge of +1, it has 4 Te at 2.56 Å, where Si had 4 Te at 2.55 Å. At a charge of 0, with one unpaired electron and 66% of the atoms' spin on four Te and one P, it has 4 Te at 2.62 Å, where Si had 4 Te at 2.55 Å. At a charge of −1, it has 4 Te at 2.67 to 2.70 Å, where Si had 4 Te at 2.55 Å.", "These energies put the crystal 11 meV per atom above its competing phases of other formulas, which is within the functional's error, so it is taken as level with them, which narrows the chemical potentials' range or fixes them.", "At a charge of +1 the defect can capture an electron from the conduction-band bottom, which frees 0.63 eV. The atoms then move, by 2.0 amu^½ Å in mass-weighted distance, and give 0.12 eV to phonons, so the emission peaks at 0.51 eV. By the forces that set off that motion, the phonons' mean energy is 17 meV, and so the Huang–Rhys factor is 7.0. That makes the band 0.11 eV wide at half its height in the cold, and 0.19 eV at 300 K. The two states' parabolas cross 0.54 eV up, which is the classical barrier to capture without light. Any error in HSE06's gap passes into these energies. Stiff modes rule the phonons' mean energy, so the Huang–Rhys factor is a lower bound. In our tests in GaN, this method's emission peaks were 0.15 to 0.9 eV too low.", "Not every starting structure settled in the search for a distortion that traps an electron at a charge of +1, so a lower state at a charge of 0 may have been missed.", "The level (+1/0) lies inside r²SCAN's own valence band, and would leave the gap if it moved with that edge to HSE06's. Only the nearest neighbours are listed, so longer bonds may be left out."]}, "run_times": {"this_property": ["Our DFT code, r²SCAN single point, 2 runs (8 atoms): 11 s (200 k-points) and 14 s (75 k-points) on 4 vCPUs (Intel Xeon).", "Our DFT code, r²SCAN single point with band energies, 3 runs (8 atoms): from 9 s (5×5×5 k-mesh, bands at 4 k-points) to 24 s (147 k-points, bands at 70 k-points) on 4 vCPUs (Intel Xeon 6975P-C), summing to 44 s.", "Our DFT code, HSE06 single point with band energies (8 atoms, 75 k-points, bands at 3 k-points): 61 s on 16 vCPUs (AMD EPYC).", "Our DFT code, r²SCAN DFPT Γ-point phonons, permittivity and Born charges with their ground state (8 atoms, 200 k-points, further k-points of its own for the field's response): 5.5 min on 4 vCPUs (Intel Xeon Platinum 8488C).", "pydefect, finite-size charge corrections, 11 runs: 2 s each on 4 vCPUs, summing to 22 s.", "Its runs, timed or not, include those on the perfect crystal, and any on an element, but not those behind its hull of competing phases."]}}